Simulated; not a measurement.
{"formula": "ZnSb", "space_group": "Pbca", "property": "an insulator's quasiparticle gap, as photoemission measures it", "method": {"name": "G₀W₀, starting from the crystal as relaxed in r²SCAN", "program": "dft", "settings": {"start": "r²SCAN"}, "as_run": ["G₀W₀ from r²SCAN, by the DFT code, on the structure that r²SCAN relaxed in the DFT code, with the screening's full dependence on frequency and without spin–orbit coupling or phonons."], "by_quantity": ["band gap, least direct gap: G₀W₀ from r²SCAN"], "in_general": "One step of many-body perturbation theory corrects a starting functional's band edges for screened exchange and correlation. Excitons, phonons and spin–orbit coupling, which usually lower absorption edges, are left out. Started from r²SCAN it averaged 0.1 eV above 24 simple solids' measured gaps, and started from HSE06 0.3, scattering by 0.2. From r²SCAN, shallow filled d levels left gaps too narrow, by 1.4 eV in CuCl and 0.5 in ZnO, probably partly because our basis is incomplete. The DFT code calculates the quasiparticle levels. Our own scripts extrapolate them in plane waves and k-points, interpolate the corrections onto the crystal's denser bands, and for heavy atoms may estimate spin–orbit coupling from its effect in r²SCAN."}, "notes": ["G₀W₀ from r²SCAN, by the DFT code, on the structure that r²SCAN relaxed in the DFT code, with the screening's full dependence on frequency and without spin–orbit coupling or phonons."], "caution": "Some of these results are doubtful; see the notes after them.", "values": {"band_gap_by_G₀W₀_from_r²SCAN_in_eV": 0.57, "least_direct_gap_by_G₀W₀_from_r²SCAN_in_eV": 0.88, "excess_of_the_least_direct_gap_over_the_band_gap_by_G₀W₀_from_r²SCAN_in_eV": 0.31}, "structure": {"cell": {"a": 6.22, "b": 7.729, "c": 8.138}, "sites": [["Zn", "8c", 0.0366, 0.1041, 0.1269], ["Sb", "8c", 0.1416, 0.5832, 0.8914]], "relaxed_in": "r²SCAN", "starting_structure": "a measured one from the Crystallography Open Database"}, "notes_on_the_results": {"notes": ["Band gap by G₀W₀: 0.57 eV, indirect, from a point near k = (0.43, 0, 0) to a point near k = (0.27, 0.24, 0.12). At their nearest, the two edges' k-points lie 0.27 Å⁻¹ apart. The least direct gap is 0.88 eV, at a point near k = (0.47, 0, 0). Here k is in the reciprocal axes of the conventional cell.", "In r²SCAN, G₀W₀'s two edge states lie 0.37 eV apart. With bare exact exchange in place of r²SCAN's exchange and correlation they would lie 4.2 eV apart, so screening takes back 3.6 eV. The quasiparticles' weights Z are 0.77 at the top and 0.78 at the bottom.", "Convergence: 32 k-points, with the screening and the empty bands cut off at 100 eV, give an unconverged 0.55 eV. Extrapolating the mesh, from 16 and 32 points, changes that by +0.02 eV. Extrapolating the basis, by runs with harder PAW files and cutoffs of up to 260 eV on a coarser mesh, and by a remainder that is fitted to higher cutoffs in small cells, changes it by 0.00 eV. An edge lies between the mesh's points, where the correction is interpolated. The numerical error is about ±0.07 eV, mostly from the basis.", "Spin–orbit coupling narrows r²SCAN's gap by 0.02 eV, and with its effect on each edge G₀W₀ would give about 0.55 eV."], "on_the_method": {"caveats": ["An edge lies between the mesh's points, where the correction is interpolated. The numerical error is about ±0.07 eV, mostly from the basis."], "uncertainty_of_the_calculation": {"band gap": "0.07 eV"}}}, "run_times": {"this_calculation": ["G₀W₀@r²SCAN quasiparticle energies with their ground state, 2 runs (16 atoms): 3.2 min (2 k-points, 2,047 bands, 165 eV screening cutoff) and 5.1 min (16 k-points, 996 bands, 100 eV screening cutoff) on 16 vCPUs (AMD EPYC).", "G₀W₀@r²SCAN quasiparticle energies with their ground state, 2 runs (16 atoms): 6.2 min (32 k-points, 996 bands, 100 eV screening cutoff) and 7.2 min (2 k-points, 3,889 bands, 260 eV screening cutoff) on 60 vCPUs (AMD EPYC).", "G₀W₀@r²SCAN quasiparticle energies with their ground state, 2 runs (16 atoms, 2 k-points): 67 s (996 bands, 100 eV screening cutoff) and 2.4 min (1,120 bands, 105 eV screening cutoff) on 4 vCPUs (AMD EPYC).", "r²SCAN single point with band energies, 2 runs (16 atoms, 72 k-points): 15 s (bands at 4 k-points) and 17 s (bands at 7 k-points) on 4 vCPUs (AMD EPYC).", "r²SCAN+SOC single point with band energies (16 atoms, 48 k-points, with a search for the band edges over many further k-points): 16 min on 16 vCPUs (AMD EPYC).", "Together these used 20 vCPU-hours."]}}